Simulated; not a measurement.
{"formula": "Sr2NF", "space_group": "Fd-3m", "property": "Raman spectrum", "method": {"name": "harmonic modes at Γ, from force constants, Born charges and Raman tensors by perturbation theory in r²SCAN, with Placzek's formula for a powder's areas at 532 nm and 300 K, off resonance", "program": "The DFT code, with our own scripts for the modes, their symmetries and their areas", "known_error": "In our tests on 40 insulators, half of 110 measured Raman lines were met within 1.4%, and nine in ten within 7%; the line of largest area was the one that is measured strongest in 8 of 10 crystals (whose spectra we took from memory), and no efficiency was set against a measured one."}, "notes": ["Strongest means of largest area. Widths aren't calculated, and a narrow line may stand taller.", "The remaining notes are on the crystal's structure and ground state.", "The gap in r²SCAN is typically 20 to 30% too narrow, by our tests."], "caution": "Some of these results are doubtful; see the notes after them.", "values": {"lines_allowed_by_symmetry": 4, "strongest_line_cm-1": 219, "strongest_line_percent_of_area": 72, "strongest_line_efficiency_1e-9_per_cm_per_sr": 1100, "total_efficiency_1e-9_per_cm_per_sr": 1600, "lines": [{"frequency_cm-1": 108, "symmetry": "Eg", "area_percent_of_strongest": 38, "kinetic_energy_and_motion": "Sr 100%"}, {"frequency_cm-1": 117, "symmetry": "T2g", "area_percent_of_strongest": "<1", "kinetic_energy_and_motion": "Sr 100%"}, {"frequency_cm-1": 212, "symmetry": "T2g", "area_percent_of_strongest": "<1", "kinetic_energy_and_motion": "Sr 100%"}, {"frequency_cm-1": 219, "symmetry": "A1g", "area_percent_of_strongest": 100, "kinetic_energy_and_motion": "Sr 100%"}], "optical_modes_by_where_symmetry_allows_them": {"Raman": "A1g + Eg + 2T2g", "infrared": "5T1u", "neither Raman nor infrared": "3A2u + 3Eu + T1g + 3T2u"}, "mean_electronic_permittivity": 4.29}, "structure": {"origin_choice": 2, "cell": {"a": 10.644}, "sites": [["Sr", "32e", 0.2411, 0.2411, 0.2411], ["N", "16c", 0, 0, 0], ["F", "16d", 0.5, 0.5, 0.5]], "relaxed_in": "r²SCAN", "starting_structure": "a calculated one from the Open Quantum Materials Database"}, "ground_state": {"method": "r²SCAN", "program": "dft", "energy_above_hull_meV_per_atom": 0, "magnetic_order": "none"}, "notes_on_the_results": {"notes": ["In the vibration at 219 cm⁻¹, with the largest move of an atom taken as 0.1 Å, the first-order changes of length include +0.05 Å for Sr–N (2.57 Å long) and −0.06 Å for Sr–F (2.76 Å long).", "With a least direct gap of only 1.76 eV in r²SCAN, the Raman strengths are rough, and in our test a gap of 1.2 eV gave ZnO the wrong strongest line. They grow fast as a gap narrows, so any error in the gap shows in them, and a laser of 2.33 eV that is near the real gap, or above it, gives other strengths, by resonance.", "A separate calculation of its harmonic spectrum, by frozen waves, found no imaginary mode at its own wavevectors."]}, "run_times": {"this_property": ["r²SCAN DFPT Γ-point phonons, permittivity and Born charges with their ground state (16 atoms, 4×4×4 k-mesh, further k-points of its own for the field's response): 23 s on 16 vCPUs (AMD EPYC).", "r²SCAN DFPT Raman tensors and χ⁽²⁾ with their ground state (16 atoms, 3×3×3 k-mesh, 4×4×4 k-mesh for the density and further k-points of its own for the field's response): 60 s on 16 vCPUs (AMD EPYC).", "Together these used 22 vCPU-minutes."]}}